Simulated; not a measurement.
{"formula": "RbMnF3", "space_group": "Pm-3m", "property": "the electronic and static permittivities, Born charges and optical vibrations at Γ", "method": {"name": "the dielectric response, starting from the crystal as relaxed in r²SCAN+U (U = 1.7 eV on Mn)", "program": "our DFT code", "run_in": "PBEsol+U", "as_run": ["Perturbation theory here doesn't take r²SCAN+U with spin, so the crystal was relaxed again in PBEsol+U, with a U of 3.9 eV on Mn. Its cell is then 0.2% smaller, and its gap on the k-mesh is 4.22 eV."], "by_quantity": ["birefringence: PBEsol+U, of the electrons alone, at long wavelengths, on the crystal relaxed again in that, with a U of 3.9 eV on Mn; in size", "electronic permittivity, static permittivity: PBEsol+U, on the crystal relaxed again in that, with a U of 3.9 eV on Mn", "refractive index: PBEsol+U, of the electrons alone, at long wavelengths, on the crystal relaxed again in that, with a U of 3.9 eV on Mn"], "in_general": "Perturbation theory gives the electronic permittivity and Born charges, without dispersion corrections. Where it can't take the ground state's functional, the crystal is relaxed in another. Harmonic vibrations give the ions' part. Against measurements, r²SCAN's electronic permittivity was typically 5% off (HSE06's 2%), at worst 31% high or 66% low, and the top frequency 3%. Across 120 crystals, r²SCAN's static permittivity was typically 4% off below 20, and 21% above. Our DFT code gives the electrons' response and force constants. A repeat uses VASP. Our own scripts take slopes where VASP gives only forces or Berry phases, impose symmetry and sum rules, find the modes, and apply Gonze and Lee's formulas.", "caveats": ["In our tests on other crystals, without a U, PBEsol's electronic permittivity was typically 10% above measurement, and more at narrow gaps."]}, "notes": ["Our DFT code calculated the response to a field and the vibrations at Γ by perturbation theory in PBEsol+U, for the relaxed crystal, in its magnetic order."], "values": {"electronic_permittivity": 2.45, "static_permittivity": 9.3, "refractive_index": 1.565, "birefringence": 0, "lowest_optical_vibration_at_Γ_in_cm⁻¹": 96, "highest_vibration_at_Γ_without_the_longitudinal_shift_in_cm⁻¹": 374, "highest_vibration_at_Γ_with_the_longitudinal_shift_in_cm⁻¹": 456}, "structure": {"cell": {"a": 4.244}, "sites": [["Rb", "1a", 0, 0, 0], ["Mn", "1b", 0.5, 0.5, 0.5], ["F", "3c", 0, 0.5, 0.5]], "relaxed_in": "r²SCAN+U (U = 1.7 eV on Mn)", "starting_structure": "a calculated one from the Materials Project"}, "notes_on_the_results": {"notes": ["Perturbation theory here doesn't take r²SCAN+U with spin, so the crystal was relaxed again in PBEsol+U, with a U of 3.9 eV on Mn. Its cell is then 0.2% smaller, and its gap on the k-mesh is 4.22 eV. In our tests on other crystals, without a U, PBEsol's electronic permittivity was typically 10% above measurement, and more at narrow gaps.", "Electronic permittivity ε∞, with the ions held: 2.45. Well below the gap and above the vibrations, the mean gives a refractive index of 1.565.", "Born charges in e, as means over directions: Rb +1.26, Mn +2.37, F −1.21 (principal values −1.77, −0.93 and −0.93).", "Static permittivity, with the ions free and the cell held: 9.28. Of the 6.83 that the ions add to the mean, 3.00 comes from the vibration at 177 cm⁻¹ (kinetic energy 60% F and 40% Mn), 2.96 from that at 96 cm⁻¹ (56% Rb, 26% F and 18% Mn) and 0.87 from that at 374 cm⁻¹ (85% F and 15% Mn). The polar vibrations' mean frequency, weighted by what each adds and taken over inverse squares, is 127 cm⁻¹.", "Optical vibrations at Γ, without the longitudinal shift, in cm⁻¹: 96* (×3), 133 (×3), 177* (×3), 374* (×3). Those marked * are infrared-active. The lowest one's kinetic energy is 56% Rb, 26% F and 18% Mn, and the highest one's 85% F and 15% Mn. With the field that a long polar wave brings, the highest frequency in any direction is 456 cm⁻¹, and that vibration's kinetic energy is 75% F and 24% Mn."]}, "run_times": {"this_calculation": ["Our DFT code, PBEsol+U single point, 2 runs (10 atoms, spin-polarised): 3 s (4×4×4 k-mesh) and 8 s (7×7×7 k-mesh) on 4 vCPUs (AMD EPYC).", "Our DFT code, PBEsol+U relaxation (10 atoms, 4×4×4 k-mesh, spin-polarised, 4 steps): 10 s on 4 vCPUs (AMD EPYC).", "Our DFT code, PBEsol+U single point with band energies, 2 runs (10 atoms, 7×7×7 k-mesh, spin-polarised): 18 s (bands at 12 k-points) and 21 s (bands at 33 k-points) on 4 vCPUs (Intel Xeon).", "Our DFT code, PBEsol+U DFPT Γ-point phonons, permittivity and Born charges with their ground state (10 atoms, 4×4×4 k-mesh, spin-polarised): 2.5 min on 4 vCPUs (Intel Xeon).", "Together these used 14 vCPU-minutes."]}}